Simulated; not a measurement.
{"formula": "YZnAsO", "space_group": "R-3m", "property": "Bader charges", "method": {"name": "r²SCAN, with Bader's analysis of the density", "program": "our DFT code", "known_error": "In our tests on over 100 crystals, our DFT code's and VASP's mean charges of an element differed by 0.01 e in the median, and by about 0.3 e at most, in perchlorates, where our DFT code's match a calculation with all the electrons."}, "notes": ["A Bader charge is not an oxidation state: in a salt it's usually smaller, and in an alloy it also counts how the atoms share the space.", "Our own script averages the atoms' charges, and gives any maximum of the density on a bond between two like atoms of a non-metal or metalloid to those atoms.", "The remaining notes are on the crystal's structure and ground state.", "The gap in r²SCAN is typically 20 to 30% too narrow, by our tests."], "caution": "The crystal's structure or ground state is in some doubt; see the notes after the results.", "structure": {"cell": {"a": 3.949, "c": 30.893}, "sites": [["Y", "6c", 0, 0, 0.1219], ["Zn", "6c", 0, 0, 0.3047], ["As", "6c", 0, 0, 0.3894], ["O", "6c", 0, 0, 0.1939]], "relaxed_in": "r²SCAN", "starting_structure": "a calculated one from the Alexandria database"}, "values": {"mean_charges_e": {"Y": 2.12, "Zn": 0.58, "As": -1.24, "O": -1.45}, "mean_basin_volumes_Å3": {"Y": 13.9, "Zn": 13.7, "As": 26.6, "O": 15.4}}, "ground_state": {"method": "r²SCAN", "program": "our DFT code", "energy_above_hull_meV_per_atom": 10, "magnetic_order": "none"}, "notes_on_the_results": {"notes": ["The remaining notes are on the crystal's structure and ground state.", "The crystal lies 10 meV per atom above another structure of this formula, one from the Materials Project in space group P4/nmm."]}, "run_times": {"this_property": ["Our DFT code, r²SCAN single point with Bader charges (8 atoms, 338 k-points): 14 s on 4 vCPUs (AMD EPYC)."]}}